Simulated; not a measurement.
{"formula": "Zr(PO4)F", "space_group": "C2/c", "property": "point defect", "of": {"defect": "interstitial F"}, "method": {"name": "r²SCAN supercell at one k-point, searched from several starting structures in PBEsol, corrected for its size, and set against HSE06's band edges", "program": "VASP 6.6.1, with our DFT code for the band edges and the permittivity, and pydefect 0.10.1 for the correction"}, "notes": ["Charges from +1 to −1 were calculated, in a supercell of 70 atoms whose images lie 10.7 Å apart. There, at one mean-value k-point, away from Γ, VASP relaxed nine defect structures with PBEsol, and then, with r²SCAN, the best at each charge that the defect held. A relaxation stops, often at its first step in the second functional, once it is predicted to gain under 4 meV more in the first or 8 meV in the second, and that gain is counted. One that runs out of steps may have up to 50 meV left. The size correction (after Kumagai and Oba) uses a static permittivity of 7.9 to 10.6 by axis.", "The remaining notes are on the crystal's structure and ground state.", "The gap in r²SCAN is typically 20 to 30% too narrow, by our tests."], "caution": "Some of these results are doubtful; see the notes after them.", "structure": {"cell": {"a": 7.717, "b": 7.373, "c": 7.715, "beta": 117.81}, "sites": [["Zr", "4c", 0.25, 0.25, 0], ["P", "4e", 0, 0.1303, 0.25], ["O", "8f", 0.0978, 0.2494, 0.1585], ["O", "8f", 0.1553, 0.0084, 0.408], ["F", "4e", 0, 0.6632, 0.25]], "relaxed_in": "r²SCAN", "starting_structure": "a guess, made by putting other elements into another crystal's structure, and relaxing or resizing it with learned potentials"}, "values": {"host_band_gap_eV": 6.13, "stable_charges": [1, 0, -1], "transition_levels": [{"charges": "+1/0", "above_valence_band_eV": 0.58, "below_conduction_band_eV": 5.55}, {"charges": "0/-1", "above_valence_band_eV": 0.93, "below_conduction_band_eV": 5.2}], "formation_energy_with_fermi_level_at_valence_band_top_eV": {"+1": 1.96, "0": 2.54, "-1": 3.48}, "formation_energy_with_fermi_level_in_mid_gap_eV": 0.41, "growth_for_these_energies": {"favours_the_defect": "most", "chemical_potentials_from_elements_at_0_K_eV": {"F": -2.72}, "in_equilibrium_with": ["the phases into which the crystal would decompose, in its place", "O₂ gas at 1000 K and 1 bar", "solid ZrF₄ from the Materials Project", "solid ZrP₂O₇ (structure by analogy)", "solid Zr₂O(PO₄)₂ from the Materials Project"]}, "opposite_growth": {"chemical_potentials_from_elements_at_0_K_eV": {"F": -3.87}, "in_equilibrium_with": ["the phases into which the crystal would decompose, in its place", "elemental P", "solid ZrF₄ from the Materials Project", "solid ZrP₂O₇ (structure by analogy)", "solid Zr₂O(PO₄)₂ from the Materials Project"], "adds_to_formation_energy_eV": 1.15}, "unpaired_electrons": {"+1": 0, "0": 1, "-1": 0}, "capture_of_a_carrier": {"charge_before": 0, "captures": "electron", "zero_phonon_line_eV": 5.2, "relaxation_energy_eV": 2.5, "mean_phonon_energy_meV": 62, "huang_rhys_factor": null, "classical_barrier_to_nonradiative_capture_eV": 0.73, "emission_peak_if_radiative_eV": 2.7, "emission_width_at_300_K_eV": 1.02}}, "ground_state": {"method": "r²SCAN", "program": "our DFT code", "energy_above_hull_meV_per_atom": 7, "magnetic_order": "none"}, "notes_on_the_results": {"notes": ["Aligned by the mean electrostatic potential, HSE06's valence-band top lies 0.80 eV below r²SCAN's, and its conduction-band bottom 0.42 eV above r²SCAN's, whose gap is 4.91 eV with the supercell's settings. Unless it is said below, a deep level stays put while those edges move, so its depth changes by that edge's shift.", "At a charge of −1, it has 2 Zr at 2.12 to 2.15 Å, 1 F at 2.23 Å and 2 O at 2.49 Å, and one F atom has moved 1.1 Å away from it. At a charge of 0, with one unpaired electron and 79% of the atoms' spin on one O and one F, it has 1 Zr at 2.04 Å, 1 O at 2.09 Å and 1 F at 2.39 Å. At a charge of +1, it has 1 O at 1.51 Å.", "These energies put the crystal 7 meV per atom above its competing phases of other formulas, which is within the functional's error, so it is taken as level with them, which narrows the chemical potentials' range or fixes them. From its element at 0 K, whatever else that would form, it costs 2.72 eV less.", "At a charge of 0 the defect can capture an electron from the conduction-band bottom, which frees 5.20 eV. The atoms then move, by 7.6 amu^½ Å in mass-weighted distance, and give 2.50 eV to phonons, so the emission peaks at 2.70 eV. Of that relaxation, 0.47 eV is the correction for the cell's size, mostly for the ions' polarisation beyond it. The motion and its forces are only those within the cell. By the forces that set off that motion, the phonons' mean energy is 62 meV, and so the Huang–Rhys factor is 40. That makes the band 0.93 eV wide at half its height in the cold, and 1.02 eV at 300 K. The two states' parabolas cross 0.73 eV up, which is the classical barrier to capture without light. Any error in HSE06's gap passes into these energies. Stiff modes rule the phonons' mean energy, and far softer ones the atoms' motion, so that Huang–Rhys factor can't be trusted. The electron is taken from its band's edge, though by this method it first traps itself in this crystal, by 0.76 eV, which would lower the zero-phonon line by as much. In our tests in GaN, this method's emission peaks were 0.15 to 0.9 eV too low.", "At a charge of +1 at least one starting structure didn't settle, or rearranged the whole cell, and is left out.", "F₂ and O₂ are taken as no richer than at 1000 K and 1 bar, and all else is at 0 K. With the Fermi level less than 2.66 eV below the conduction-band bottom its energy is below zero, so it would form until it had pushed the Fermi level back.", "The level (+1/0) lies inside r²SCAN's own valence band, and would leave the gap if it moved with that edge to HSE06's. By this method, the last hole at a charge of +1 is bound hardly more deeply, if at all, than one that traps itself in the perfect crystal, which gains 0.98 eV with its self-interaction avoided. So it may belong or pass to the host, and that charge may not be stable. Each charge's spin was chosen at a k-point that splits degenerate levels, and in PBEsol unless another came close there, so a higher one may be the true one. Only its likeliest places were calculated, so a lower one may have been missed. Only the nearest neighbours are listed, so longer bonds may be left out. HSE06 often makes so wide a gap too narrow, by a few tenths of an eV or, in the widest, by over 2 eV, so levels may lie further from one edge or both than is given, and one just inside the true gap may be missed. The edges' error also passes into the formation energies of charged states, and of those with a shallow or localised carrier."], "on_the_method": {"known_error": "This sort of defect wasn't checked systematically, but donors' levels deeper than 0.1 eV were 0.4 eV from measured ones on average, and anion vacancies' 0.6 eV; formation energies were 0.5 eV off for Schottky and Frenkel pairs, nearly all in halides, and a like calculation of neutral oxygen vacancies was 0.8 eV off."}}, "run_times": {"this_property": ["Our DFT code, r²SCAN single point (14 atoms, 45 k-points): 8 s on 4 vCPUs (Intel Xeon).", "Our DFT code, HSE06 single point with band energies (14 atoms, 45 k-points, bands at 5 k-points): 53 s on 16 vCPUs (Intel Xeon).", "Our DFT code, r²SCAN single point with band energies (14 atoms, 96 k-points, bands at 4 k-points): 11 s on 4 vCPUs (Intel Xeon).", "Our DFT code, r²SCAN DFPT Γ-point phonons, permittivity and Born charges with their ground state (14 atoms, 45 k-points, further k-points of its own for the field's response): 35 s on 16 vCPUs (Intel Xeon).", "pydefect, finite-size charge corrections, 11 runs: 2 to 3 s each on 4 vCPUs, summing to 24 s.", "Its runs, timed or not, include those on the perfect crystal, and any on an element, but not those behind its hull of competing phases."]}}